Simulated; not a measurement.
{"formula": "SrRu2O8", "space_group": "R-3", "property": "dielectric response", "method": {"name": "PBEsol+U (U = 3.5 eV on Ru) perturbation theory, at 0 K, in its magnetic order and averaged over that order's domains", "program": "dft", "known_error": "In our tests of PBEsol on magnetic insulators, nearly all with a U, the electronic permittivity was typically 17% above the measured one (17 crystals, whose mean errors ran from 5 to 40%), and the static one typically 15% off, mostly too high, and at worst by about 43% (19, many measured at room temperature), but no tested crystal had a moment on a 4d or 5d metal."}, "notes": ["HSE06, or a U, can also open a gap in a crystal that is really a metal, and an insulator's response then doesn't apply to it.", "The remaining notes are on the crystal's structure and ground state.", "Without a U, r²SCAN can turn an insulating oxide or halide with moments into a metal.", "r²SCAN can give a metal moments that are too large, or that the real one lacks, and can choose the wrong order."], "caution": "Some of these results are doubtful; see the notes after them.", "structure": {"cell": {"a": 6.955, "c": 12.511}, "sites": [["Sr", "3a", 0, 0, 0], ["Ru", "6c", 0, 0, 0.3394], ["O", "6c", 0, 0, 0.202], ["O", "18f", 0.0586, 0.2556, 0.6119]], "relaxed_in": "r²SCAN", "starting_structure": "a calculated one from the Alexandria database"}, "values": {"static_permittivity": null, "electronic_permittivity": null, "ionic_permittivity": null, "refractive_index": null, "principal_refractive_indices": null, "birefringence": null, "reflectance_below_the_gap": null, "electronic_polarisability_Å3_per_formula_unit": null, "static_permittivity_tensor": null, "electronic_permittivity_tensor": null, "born_charges_e": null, "infrared_active_frequencies_cm-1": null, "permittivity_that_each_adds": null, "other_optical_frequencies_cm-1": null, "highest_polar_longitudinal_frequency_cm-1": null}, "ground_state": {"method": "r²SCAN", "program": "dft", "energy_above_hull_meV_per_atom": 84, "magnetic_order": "ferromagnetic"}, "notes_on_the_results": {"notes": ["In r²SCAN the gap is under 0.3 eV, so the crystal was relaxed again in PBEsol+U, with a U of 3.5 eV on Ru. These results are for that crystal, and the structure that is given is the one from which it began. The new cell is 0.2% larger, with the space group P-1, and its gap on the k-mesh is 0.16 eV. Any axes, sites and symmetries in these results are that group's.", "The numbers that follow are only as calculated, and are too unsure to count as results. In PBEsol+U the least direct gap is only 0.17 eV, under our limit of 0.3 eV, below which the response to a field may not be converged.", "Electronic permittivity ε∞, with the ions held: principal values of 10.15, 13.44 and 13.82, with a mean of 12.47. Well below the gap and above the vibrations, the mean gives a refractive index of 3.531, and the birefringence is 0.531. The least direct gap is only 0.17 eV in PBEsol+U, whose gaps are usually too narrow, so the electronic permittivity and the figures that follow from it may be too large. In our tests r²SCAN's ε∞ was 7% above measurement in GaAs, but 29% in Cu₂O, whose band edge has d states.", "Born charges in e, as means over directions, with their range over an element's sites: Sr +3.48, Ru +3.09, O −1.43 to −0.92.", "Static permittivity, with the ions free and the cell held: principal values of 14.2, 19.1 and 19.6, with a mean of 17.6. Of the 5.17 that the ions add to the mean permittivity, 1.31 comes from the vibration at 152 cm⁻¹ (kinetic energy 62% O, 25% Sr and 13% Ru), 1.29 from that at 130 cm⁻¹ (68% Sr and 23% O) and 1.16 from that at 131 cm⁻¹ (69% Sr and 22% O). The lowest vibration that adds 0.1 or more is at 116 cm⁻¹ (65% O and 34% Sr), and adds 0.11. The polar vibrations' mean frequency, weighted by what each adds and taken over inverse squares, is 151 cm⁻¹. That leaves out those under 116 cm⁻¹, which together add only 0.08.", "Optical vibrations at Γ, without the longitudinal shift, run from 67 to 902 cm⁻¹, and number 30. The lowest optical vibration's kinetic energy is 56% O and 44% Ru, and the highest one's 99% O. With the field that a long polar wave brings, the polar vibrations reach 884 cm⁻¹ at most, so the highest frequency is still the 902 of one that isn't polar.", "The crystal has no gap in r²SCAN, and a separate run found one of 1.38 eV in HSE06. That gap is from a start with the d or f orbitals filled another way, which ends 3 meV per atom below the usual start, with no atom moved. A run from such a start needn't keep the magnetic order.", "The remaining notes are on the crystal's structure and ground state.", "The crystal's relaxation began in space group C2/c with 22 atoms in the primitive cell, and didn't keep that symmetry, though it ended within 0.03 Å of some that it had lacked.", "The ground state leaves out spin–orbit coupling, which is strong on Ru, and can change or remove the moments, and with them the order and any gap."]}, "run_times": {"this_property": ["PBEsol+U single point, 10 runs (spin-polarised): from 17 s (11 atoms, 252 k-points) to 2.9 min (44 atoms, 96 k-points) on 16 vCPUs (AMD EPYC), summing to 10 min.", "PBEsol+U search for the lowest filling of the orbitals (44 atoms, 6 k-points, spin-polarised, light settings): 9.1 min on 16 vCPUs (AMD EPYC).", "PBEsol+U search for the lowest filling of the orbitals (44 atoms, 6 k-points, spin-polarised, light settings): 21 min on 4 vCPUs (AMD EPYC).", "PBEsol+U relaxation, 3 runs (44 atoms, spin-polarised): from 92 s (36 k-points, 2 steps) to 18 min (72 k-points, 20 steps) on 16 vCPUs (AMD EPYC), summing to 22 min.", "PBEsol+U single point with band energies, 2 runs (11 atoms, 252 k-points, spin-polarised): 30 s (bands at 53 k-points) and 48 s (bands at 389 k-points) on 16 vCPUs (AMD EPYC).", "PBEsol+U DFPT Γ-point phonons, permittivity and Born charges with their ground state (11 atoms, 252 k-points, 384-point k-mesh for the field's response in a reduced basis, 2,640-point k-mesh for the sum of the electric susceptibility, spin-polarised): 60 min on 16 vCPUs (AMD EPYC).", "Together these used 29 vCPU-hours."]}}